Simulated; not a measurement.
{"formula": "Mn2GeC", "space_group": "P6_3/mmc", "property": "electric field gradients and quadrupole couplings", "method": {"name": "r²SCAN", "program": "dft", "known_error": "In our tests on 74 crystals, none a known magnet or with a U, 83 quadrupole couplings lay typically 10% from the measured ones, but small ones can be far off, and in four salts with nearly degenerate d orbitals Fe's Mössbauer splittings were mostly 1.6 to 3 times too large."}, "notes": ["The gradients are for atoms at rest. Vzz is the tensor's principal value of largest size. A coupling is the size of eQVzz/h, for the isotope's tabulated quadrupole moment Q (Stone, IAEA, INDC(NDS)-0833, 2021).", "The gradients are those of the magnetic state, whose order, uneven filling of the orbitals or slight distortion can give a site a gradient or an asymmetry that the structure's symmetry forbids. Where it makes a site's atoms differ, the largest is given. An NQR line leaves out the hyperfine field of that order, which would split it.", "The remaining notes are on the crystal's structure and ground state.", "r²SCAN can give a metal moments that are too large, or that the real one lacks, and can choose the wrong order."], "caution": "Some of these results are doubtful; see the notes after them.", "structure": {"cell": {"a": 2.958, "c": 11.844}, "sites": [["Mn", "4f", "1/3", "2/3", 0.5872], ["Ge", "2c", "1/3", "2/3", 0.25], ["C", "2a", 0, 0, 0]], "relaxed_in": "r²SCAN", "starting_structure": "a calculated one, made by putting other elements into a structure from the Materials Project or the Crystallography Open Database and relaxing it with the learned potential PET-OMat"}, "values": {"sites": {"Mn": {"Vzz_1e21_V_per_m2": -1.23, "asymmetry": 0.0, "Vzz_axis": "along c", "isotope": "55Mn", "quadrupole_coupling_size_MHz": 9.82, "highest_NQR_line_MHz": 2.95}, "Ge": {"Vzz_1e21_V_per_m2": -14.8, "asymmetry": 0.0, "isotope": "73Ge", "quadrupole_coupling_size_MHz": 70.0, "highest_NQR_line_MHz": 11.7}, "C": {"Vzz_1e21_V_per_m2": 0.5, "asymmetry": 0.0}}}, "ground_state": {"method": "r²SCAN", "program": "dft", "energy_above_hull_meV_per_atom": 69, "magnetic_order": "antiferromagnetic"}, "notes_on_the_results": {"notes": ["By Löwdin's projections, Mn's d orbitals hold 5.79 electrons, and dxy + dx²−y² − (dxz + dyz)/2 − dz² is −0.06, with z along the axis of Vzz. These counts move charge from anions to cations, so they compare only between sites with like neighbours, and to about 0.03 electron. A positive imbalance makes Vzz more positive, but uneven p orbitals, which aren't counted, often outweigh it.", "At Ge and C, a coarser mesh of k-points may change the gradient by up to a quarter, or by 0.04 × 10²¹ V/m² where it is small."]}, "run_times": {"this_property": ["r²SCAN single point with electric field gradients, 2 runs (8 atoms, spin-polarised): 40 s (2,646 k-points) and 67 s (5,488 k-points) on 16 vCPUs (AMD EPYC).", "r²SCAN single point (8 atoms, 1,445 k-points, spin-polarised): 87 s on 4 vCPUs (AMD EPYC).", "Together these used 34 vCPU-minutes."]}}